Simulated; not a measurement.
{"formula": "YAgSn2Se4", "space_group": "P2/m", "property": "dielectric response", "method": {"name": "r²SCAN perturbation theory for the field, and r²SCAN+rVV10 finite displacements for the vibrations, at 0 K", "program": "dft", "known_error": "In our tests against measurements, in r²SCAN, electronic permittivities over 5, in transition metals' compounds, were typically 16% too high (12 crystals)."}, "notes": ["In our tests on crystals that have gaps under 1.5 eV and no Pb or Bi, the electronic permittivity was up to 40% off.", "The indices and the reflectance, at normal incidence, hold well below the gap and above the vibrations, and the polarisability is by Clausius and Mossotti's relation. A single permittivity is a mean over directions, and the single index and the reflectance follow from the mean electronic permittivity. The principal indices are listed lowest first, and the birefringence is their spread.", "Tensors have x along a and y in the plane of a and b, and a Born tensor is that of the atom at its site's listed position, with a row for each direction of the field. An element's sites are numbered in the structure's order.", "The listed frequencies are harmonic, at Γ and transverse, with each degenerate set given once, and a negative one is imaginary. Stability away from Γ wasn't calculated.", "The values leave out spin–orbit coupling.", "The remaining notes are on the crystal's structure and ground state.", "r²SCAN+rVV10 puts Cu's and Ag's filled d levels too high, so such a compound's gap is typically 0.6 to 1.1 eV too narrow, and can close."], "caution": "Some of these results are doubtful; see the notes after them.", "values": {"static_permittivity": null, "electronic_permittivity": 13.1, "ionic_permittivity": null, "refractive_index": 3.62, "principal_refractive_indices": [3.536, 3.638, 3.692], "birefringence": 0.156, "reflectance_below_the_gap": 0.322, "electronic_polarisability_Å3_per_formula_unit": 38.9, "static_permittivity_tensor": null, "electronic_permittivity_tensor": [[12.6, 0, -0.3], [0, 13.2, 0], [-0.3, 0, 13.5]], "born_charges_e": [{"site": "Ag", "mean": 2.11, "tensor": [[1.75, 0, 0.11], [0, 1.99, 0], [0.19, 0, 2.57]]}, {"site": "Y", "mean": 4.25, "tensor": [[3.69, 0, -0.56], [0, 4.06, 0], [-0.79, 0, 5.0]]}, {"site": "Sn1", "mean": 4.41, "tensor": [[5.25, 0, -0.18], [0, 4.2, 0], [-0.05, 0, 3.79]]}, {"site": "Sn2", "mean": 3.95, "tensor": [[3.45, 0, -0.13], [0, 4.58, 0], [-0.17, 0, 3.82]]}, {"site": "Se1", "mean": -3.62, "tensor": [[-2.89, 0, -0.6], [0, -4.2, 0], [-0.68, 0, -3.76]]}, {"site": "Se2", "mean": -3.74, "tensor": [[-4.18, 0, 0.97], [0, -3.22, 0], [1.09, 0, -3.83]]}], "infrared_active_frequencies_cm-1": [-12, 32, 34, 43, 59, 63, 72, 76, 83, 94, 119, 127, 143, 155, 180], "permittivity_that_each_adds": null, "other_optical_frequencies_cm-1": [102, 106, 134, 136, 138, 173], "highest_polar_longitudinal_frequency_cm-1": 201}, "structure": {"cell": {"a": 7.089, "b": 4.146, "c": 7.337, "beta": 109.34}, "sites": [["Ag", "1a", 0, 0, 0], ["Y", "1e", 0.5, 0.5, 0], ["Sn", "1f", 0, 0.5, 0.5], ["Sn", "1g", 0.5, 0, 0.5], ["Se", "2m", 0.259, 0, 0.7625], ["Se", "2n", 0.2474, 0.5, 0.2353]], "relaxed_in": "r²SCAN+rVV10", "starting_structure": "a calculated one from the Alexandria database"}, "ground_state": {"method": "r²SCAN+rVV10", "program": "dft", "energy_above_hull_meV_per_atom": 87, "magnetic_order": "none"}, "notes_on_the_results": {"notes": ["The least direct gap is only 0.79 eV in r²SCAN+rVV10, whose gaps are usually too narrow, so the electronic permittivity and the figures that grow with it may be too large. In our tests r²SCAN's ε∞ was 7% above measurement in GaAs, but 29% in Cu₂O, whose band edge has d states.", "The static permittivity is too unsure to count as a result. A polar vibration, at 12i cm⁻¹, is too near zero to tell whether the crystal would distort, since for such a vibration a real frequency under 20 cm⁻¹ can't be told from an imaginary one. From the electrons and the real vibrations alone, the static permittivity would be 65.4 along b, and from 44.5 to 84.9 in the plane of a and c, with a mean of 64.9. That leaves out a polar vibration that came out imaginary or at zero, so a real crystal's value may be far higher for a field along that vibration's dipole.", "The lowest optical vibration's kinetic energy is 61% Sn, 19% Se and 11% Ag, and the highest one's 68% Y and 25% Sn.", "By site, the lowest vibration's kinetic energy is 34% Sn1, 26% Sn2, 11% Ag and 11% Se2.", "The structure's symmetry forbids piezoelectricity."]}, "run_times": {"this_property": ["r²SCAN+rVV10 finite-difference Γ-point phonons with their ground state, 2 runs (8 atoms): 2.9 min (200 k-points) and 9.0 min (756 k-points) on 16 vCPUs (Intel Xeon).", "r²SCAN DFPT permittivity and Born charges with their ground state (8 atoms, 200 k-points, further k-points of its own for the field's response): 1.9 min on 16 vCPUs (Intel Xeon).", "Together these used 3.7 vCPU-hours."]}}